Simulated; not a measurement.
{"formula": "Tl2InGaTe4", "space_group": "I-42m", "property": "Bader charges", "method": {"name": "r²SCAN+rVV10, with Bader's analysis of the density", "program": "our DFT code", "known_error": "In our tests on over 100 crystals, our DFT code's and VASP's mean charges of an element differed by 0.01 e in the median, and by about 0.3 e at most, in perchlorates, where our DFT code's match a calculation with all the electrons."}, "notes": ["A Bader charge is not an oxidation state: in a salt it's usually smaller, and in an alloy it also counts how the atoms share the space.", "Our own script averages the atoms' charges, and gives any maximum of the density on a bond between two like atoms of a non-metal or metalloid to those atoms.", "The values leave out spin–orbit coupling.", "The remaining notes are on the crystal's structure and ground state.", "Without spin–orbit coupling, a narrow gap in r²SCAN+rVV10 of a compound of Sb, Te, Hg or Tl can be too wide as well as too narrow."], "structure": {"cell": {"a": 8.494, "c": 7.043}, "sites": [["Tl", "4c", 0, 0.5, 0], ["In", "2a", 0, 0, 0], ["Ga", "2b", 0, 0, 0.5], ["Te", "8i", 0.1743, 0.1743, 0.2669]], "relaxed_in": "r²SCAN+rVV10", "starting_structure": "a calculated one from the Open Quantum Materials Database"}, "values": {"mean_charges_e": {"Tl": 0.49, "In": 0.82, "Ga": 0.7, "Te": -0.63}, "mean_basin_volumes_Å3": {"Tl": 29.1, "In": 22.1, "Ga": 17.2, "Te": 39.1}}, "ground_state": {"method": "r²SCAN+rVV10", "program": "our DFT code", "energy_above_hull_meV_per_atom": 3, "magnetic_order": "none"}, "run_times": {"this_property": ["Our DFT code, r²SCAN+rVV10 single point with Bader charges (8 atoms, 144 k-points): 36 s on 4 vCPUs (Intel Xeon)."]}}